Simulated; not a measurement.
{"formula": "Y4InGa", "space_group": "P2_1/m", "property": "Bader charges", "method": {"name": "r²SCAN, with Bader's analysis of the density", "program": "our DFT code", "known_error": "In our tests on over 100 crystals, our DFT code's and VASP's mean charges of an element differed by 0.01 e in the median, and by about 0.3 e at most, in perchlorates, where our DFT code's match a calculation with all the electrons."}, "notes": ["Sites are numbered by element in the order of the structure's list, and are given only where an element's atoms differ by 0.05 e or more.", "A Bader charge is not an oxidation state: in a salt it's usually smaller, and in an alloy it also counts how the atoms share the space.", "Our own script averages the atoms' charges, and gives any maximum of the density on a bond between two like atoms of a non-metal or metalloid to those atoms.", "The remaining notes are on the crystal's structure and ground state.", "r²SCAN can give a metal moments that are too large, or that the real one lacks, and can choose the wrong order."], "caution": "Some of these results are doubtful; see the notes after them.", "structure": {"cell": {"a": 5.731, "b": 6.874, "c": 8.65, "beta": 99.13}, "sites": [["Y", "2e", 0.1455, 0.25, 0.0547], ["Y", "2e", 0.8044, 0.25, 0.6316], ["Y", "4f", 0.335, 0.5102, 0.7411], ["In", "2e", 0.2386, 0.25, 0.4206], ["Ga", "2e", 0.6412, 0.25, 0.9591]], "relaxed_in": "r²SCAN", "starting_structure": "a calculated one from the Alexandria database"}, "values": {"mean_charges_e": null}, "ground_state": {"method": "r²SCAN", "program": "our DFT code", "energy_above_hull_meV_per_atom": 45, "magnetic_order": "ferromagnetic"}, "notes_on_the_results": {"notes": ["A run for this analysis departs from the ground state's: a moment differs by 0.47 μB. So one of the two isn't converged, or they are in different states. For that reason its figures, which follow, don't count as the crystal's values.", "Bader charges, in e, as each element's mean: Y +1.19, In −2.40 and Ga −2.38.", "Where an element's atoms differ, their charges by site are: Y1 +1.39, Y2 +1.03 and Y3 +1.18.", "The atoms' regions have mean volumes, in Å³, of: Y 21.4, In 45.7 and Ga 37.0."]}, "run_times": {"this_property": ["Our DFT code, r²SCAN single point with Bader charges, 2 runs (12 atoms, 280 k-points, spin-polarised): 3.6 to 3.9 min each on 16 vCPUs (AMD EPYC)."]}}